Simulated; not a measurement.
{"material": "amorphous Hf₀.₈Ge₀.₂O₂ on Si", "family": "amorphous insulators on silicon, germanium and other cubic channels", "design": {"channel": "Si", "host": "Hf", "guest": "Ge", "share": 0.2, "nitrogen": 0}, "what": "one periodic stack of amorphous Hf₀.₈Ge₀.₂O₂ and Si(001), with two interfaces", "formula": "Hf32Ge8O96Si88", "method": "A stack is periodic, with two abrupt interfaces on Si(001), and has no native oxide, interlayer, hydrogen or fixed charge. The insulator has just enough extra anions to take the electrons of the faces' cut bonds. The insulator was melted and quenched between the faces by the learned potential PET-MAD, with every mass set to 25 u, under restraints that keep the channel whole, its back bonds free of anions, the anions apart and the film unpolarised. Then r²SCAN relaxed it for up to about eight steps at one k-point, with the channel's inner planes held, and lined up the two sides by the potentials at their atoms. The insulator's edges are medians over 6 cells of the glass alone, which PET-MAD quenched and r²SCAN relaxed. They are from PBE0 with 1/ε∞ of exact exchange, in one snapshot of PET-MAD's zero-point and 300 K vibrations. The channel's edges are HSE06's at r²SCAN's lattice, with the valence edge raised as spin–orbit coupling raises r²SCAN's. The code is our DFT code, but for the channel's lattice and spin–orbit shift and the glass's ε∞, which are VASP's.", "check_against_measurements": {"summary": "This method failed its check, against internal photoemission from one group on 12 channels and photoemission from seven groups on silicon. Between channels, a change in the insulator's conduction edge over the channel's valence edge was 0.68 eV off (root mean square), where 0.5 was allowed and predicting no change gives 0.70. A change of insulator was 0.69 eV off for electrons, against 0.64, and 0.87 for holes, against 0.92. Without silica, both were about twice as far off as predicting no change. Against internal photoemission, the conduction edges of insulators other than silica lay 0.5 eV too low on silicon, on average, and 0.5 eV too high on germanium. Barriers for holes were 0.7 eV too high on average, and Al₂O₃'s and HfO₂'s on silicon 0.9 to 2.3 eV too high. Nine of the alloy channels weren't compared, SiGe among them. The channel's gap, which the barrier for electrons subtracts, is unchecked, as are the density, the permittivity and the bonds.", "properties": {}}, "caveats": ["The potential feels no long-range field, and it sets where the ions near the interface end up, and so the interface's dipole. Melting eight pairs again in r²SCAN moved their mean barriers by up to 0.7 eV, and the standard errors leave that out.", "A stack has a gap if r²SCAN gives it over 0.3 eV at its one k-point. The others are averaged in, and the mean is unsound if they are the majority.", "By our own rule, a cell is partly crystallised if its cations' strongest Bragg peak is over half a perfect crystal's. Glassy ones have 0.15 to 0.4 of it, and some lie between.", "The hybrid's gaps of these glasses can miss those of real films by about 2 eV either way. Silica's is 9.9 eV against a measured 8.9 (Afanas'ev and Stesmans, 2000)."], "against_photoemission": "This very pair wasn't compared. In the check's HfO₂ on Si, the insulator's conduction edge over the channel's valence edge is 0.65 eV below the median of 3 series of measurements (whose values span 0.1 eV), and the barrier for holes is 1.12 eV above the median of 6 series of measurements (whose values span 0.6 eV). In the check's Hf₀.₉Si₀.₁O₂ on Si, the insulator's conduction edge over the channel's valence edge is 0.25 eV below one group's measured value, and the barrier for holes is 0.63 eV above one group's measured value. This design may miss by another amount.", "this_stack": {"electron_barrier_ev": 1.108, "hole_barrier_ev": 3.844, "r2scan_gap_at_one_k_point_ev": 1.309}, "mean_of_all_stacks": {"electron_barrier_ev": 1.753, "hole_barrier_ev": 3.199, "percent_with_a_gap": 60.0}, "partly_crystallised": false, "strongest_bragg_peak_of_the_cations": 0.329, "mean_atom_of_the_channel_faces": {"bonds_to_insulator_anions": 2.0, "bonds_to_insulator_cations": 0.0, "bonds_along_the_face": 0.0, "share_with_under_four_bonds": 0.0}, "largest_force_left_ev_angstrom": 0.081, "quench_ps": 14.1, "structure_from_learned_potential": {"lattice_angstrom": [[10.88, 0.0, 0.0], [0.0, 10.88, 0.0], [0.0, 0.0, 31.057]], "sites_fractional": [["Si", 0.9733, 0.9854, 0.4373], ["Si", 0.2731, 0.2847, 0.4366], ["Si", 0.9855, 0.4663, 0.4341], ["Si", 0.2647, 0.7637, 0.443], ["Si", 0.4771, 0.9702, 0.4421], ["Si", 0.768, 0.2672, 0.4374], ["Si", 0.4838, 0.4905, 0.4392], ["Si", 0.7706, 0.7646, 0.4433], ["Si", 0.129, 0.373, 0.3892], ["Si", 0.3768, 0.1242, 0.3992], ["Si", 0.1232, 0.8735, 0.3981], ["Si", 0.3718, 0.6275, 0.3957], ["Si", 0.6257, 0.3796, 0.3957], ["Si", 0.8675, 0.1227, 0.393], ["Si", 0.6254, 0.8696, 0.398], ["Si", 0.8773, 0.6242, 0.3977], ["Si", 0.9986, 0.2449, 0.3495], ["Si", 0.2487, 0.0014, 0.3532], ["Si", 0.0007, 0.7493, 0.3523], ["Si", 0.2521, 0.5046, 0.3493], ["Si", 0.501, 0.2491, 0.3525], ["Si", 0.7442, 0.9955, 0.3508], ["Si", 0.5003, 0.7489, 0.3517], ["Si", 0.7505, 0.5033, 0.3516], ["Si", 0.125, 0.125, 0.3065], ["Si", 0.375, 0.375, 0.3065], ["Si", 0.125, 0.625, 0.3065], ["Si", 0.375, 0.875, 0.3065], ["Si", 0.625, 0.125, 0.3065], ["Si", 0.875, 0.375, 0.3065], ["Si", 0.625, 0.625, 0.3065], ["Si", 0.875, 0.875, 0.3065], ["Si", 0.0, 0.0, 0.2627], ["Si", 0.25, 0.25, 0.2627], ["Si", 0.0, 0.5, 0.2627], ["Si", 0.25, 0.75, 0.2627], ["Si", 0.5, 0.0, 0.2627], ["Si", 0.75, 0.25, 0.2627], ["Si", 0.5, 0.5, 0.2627], ["Si", 0.75, 0.75, 0.2627], ["Si", 0.125, 0.375, 0.2189], ["Si", 0.375, 0.125, 0.2189], ["Si", 0.125, 0.875, 0.2189], ["Si", 0.375, 0.625, 0.2189], ["Si", 0.625, 0.375, 0.2189], ["Si", 0.875, 0.125, 0.2189], ["Si", 0.625, 0.875, 0.2189], ["Si", 0.875, 0.625, 0.2189], ["Si", 0.0, 0.25, 0.1752], ["Si", 0.25, 0.0, 0.1752], ["Si", 0.0, 0.75, 0.1752], ["Si", 0.25, 0.5, 0.1752], ["Si", 0.5, 0.25, 0.1752], ["Si", 0.75, 0.0, 0.1752], ["Si", 0.5, 0.75, 0.1752], ["Si", 0.75, 0.5, 0.1752], ["Si", 0.125, 0.125, 0.1314], ["Si", 0.375, 0.375, 0.1314], ["Si", 0.125, 0.625, 0.1314], ["Si", 0.375, 0.875, 0.1314], ["Si", 0.625, 0.125, 0.1314], ["Si", 0.875, 0.375, 0.1314], ["Si", 0.625, 0.625, 0.1314], ["Si", 0.875, 0.875, 0.1314], ["Si", 0.999, 1.0, 0.0853], ["Si", 0.2484, 0.2515, 0.0851], ["Si", 0.0, 0.5009, 0.0878], ["Si", 0.2515, 0.7488, 0.0869], ["Si", 0.4991, 0.9978, 0.0882], ["Si", 0.7494, 0.25, 0.088], ["Si", 0.4986, 0.4998, 0.0849], ["Si", 0.75, 0.7494, 0.0859], ["Si", 0.1239, 0.3835, 0.0413], ["Si", 0.3736, 0.1168, 0.0434], ["Si", 0.1268, 0.8718, 0.0423], ["Si", 0.369, 0.6229, 0.0398], ["Si", 0.632, 0.3753, 0.0425], ["Si", 0.8663, 0.124, 0.0421], ["Si", 0.6194, 0.873, 0.0428], ["Si", 0.8743, 0.6202, 0.0428], ["Si", 0.975, 0.2729, 0.0026], ["Si", 0.2745, 0.9697, 0.997], ["Si", 0.009, 0.7356, 0.9999], ["Si", 0.2192, 0.5301, 0.9919], ["Si", 0.5169, 0.2301, 0.0041], ["Si", 0.716, 0.0188, 0.9981], ["Si", 0.4821, 0.7634, 0.9974], ["Si", 0.7733, 0.4803, 0.9946], ["O", 0.0196, 0.2153, 0.8635], ["Hf", 0.0188, 0.2076, 0.5928], ["O", 0.4668, 0.4473, 0.7319], ["O", 0.0324, 0.5469, 0.7213], ["O", 0.9577, 0.0293, 0.5813], ["O", 0.5222, 0.0027, 0.4905], ["Ge", 0.1305, 0.3861, 0.5123], ["Hf", 0.0843, 0.9086, 0.6091], ["O", 0.0581, 0.0738, 0.7919], ["O", 0.539, 0.7147, 0.9526], ["O", 0.2239, 0.4841, 0.5427], ["O", 0.5927, 0.4349, 0.5715], ["O", 0.3404, 0.2955, 0.5761], ["O", 0.5313, 0.5479, 0.4841], ["Hf", 0.8792, 0.091, 0.84], ["O", 0.949, 0.0245, 0.9016], ["Hf", 0.3523, 0.5825, 0.7102], ["O", 0.1318, 0.6983, 0.8294], ["O", 0.7366, 0.9628, 0.9492], ["O", 0.2309, 0.255, 0.9004], ["O", 0.5521, 0.1667, 0.5572], ["Ge", 0.2407, 0.8861, 0.7018], ["Hf", 0.9067, 0.937, 0.527], ["O", 0.1223, 0.946, 0.6709], ["O", 0.7391, 0.9672, 0.8673], ["O", 0.2443, 0.9797, 0.7487], ["O", 0.7833, 0.017, 0.7771], ["O", 0.2252, 0.2607, 0.8032], ["O", 0.6607, 0.3462, 0.6567], ["O", 0.1243, 0.3427, 0.6214], ["O", 0.4424, 0.4246, 0.6451], ["O", 0.5352, 0.3289, 0.8061], ["O", 0.4614, 0.7153, 0.7474], ["O", 0.0438, 0.1996, 0.965], ["Hf", 0.4898, 0.297, 0.6942], ["O", 0.4379, 0.1541, 0.6497], ["Ge", 0.9295, 0.3427, 0.7717], ["O", 0.8314, 0.4134, 0.7351], ["O", 0.7462, 0.1939, 0.8736], ["O", 0.8951, 0.6432, 0.7867], ["Hf", 0.8494, 0.5863, 0.7146], ["O", 0.2258, 0.7283, 0.7169], ["Hf", 0.4202, 0.7756, 0.6131], ["O", 0.7118, 0.0913, 0.645], ["O", 0.1802, 0.0948, 0.5968], ["O", 0.9993, 0.0408, 0.4856], ["O", 0.223, 0.4828, 0.674], ["O", 0.382, 0.3826, 0.4481], ["Hf", 0.3843, 0.3621, 0.9127], ["O", 0.8722, 0.8764, 0.4572], ["O", 0.6836, 0.5863, 0.6848], ["O", 0.4677, 0.6562, 0.664], ["O", 0.3683, 0.8705, 0.45], ["O", 0.5188, 0.2283, 0.8926], ["Hf", 0.6384, 0.3375, 0.8573], ["O", 0.9677, 0.7736, 0.6285], ["O", 0.2322, 0.0036, 0.9473], ["Hf", 0.2829, 0.4421, 0.6086], ["Hf", 0.1793, 0.16, 0.7538], ["Hf", 0.6264, 0.0697, 0.9051], ["O", 0.8089, 0.7681, 0.7152], ["O", 0.3138, 0.4282, 0.8498], ["Ge", 0.9154, 0.6319, 0.609], ["O", 0.4366, 0.304, 0.97], ["O", 0.8139, 0.2516, 0.5849], ["Hf", 0.6917, 0.3054, 0.5403], ["Hf", 0.6181, 0.6279, 0.904], ["O", 0.7655, 0.4747, 0.8565], ["Hf", 0.5965, 0.5319, 0.6278], ["Hf", 0.8983, 0.5899, 0.8507], ["Hf", 0.6109, 0.7509, 0.7082], ["O", 0.5185, 0.7194, 0.8582], ["O", 0.5939, 0.1661, 0.724], ["Ge", 0.6293, 0.0479, 0.7619], ["O", 0.1748, 0.9851, 0.869], ["Hf", 0.8633, 0.8634, 0.9067], ["O", 0.2762, 0.4821, 0.9469], ["Hf", 0.3625, 0.1312, 0.592], ["Hf", 0.1324, 0.9102, 0.8097], ["Hf", 0.5603, 0.0076, 0.6624], ["Hf", 0.3208, 0.8927, 0.8928], ["Hf", 0.1379, 0.3537, 0.8538], ["O", 0.3021, 0.6255, 0.5985], ["O", 0.9172, 0.5239, 0.654], ["O", 0.6684, 0.779, 0.7795], ["O", 0.057, 0.4966, 0.4793], ["O", 0.4803, 0.9691, 0.8972], ["O", 0.7301, 0.7199, 0.4908], ["O", 0.9302, 0.2519, 0.6543], ["O", 0.9423, 0.8954, 0.8312], ["O", 0.5962, 0.8363, 0.6465], ["O", 0.6132, 0.1275, 0.9784], ["O", 0.0248, 0.2968, 0.5397], ["Ge", 0.1355, 0.6592, 0.8863], ["O", 0.9883, 0.7205, 0.8935], ["O", 0.2621, 0.7237, 0.9089], ["O", 0.2038, 0.2672, 0.4829], ["O", 0.5276, 0.0003, 0.8008], ["O", 0.7149, 0.218, 0.4832], ["O", 0.7712, 0.7101, 0.8781], ["O", 0.3791, 0.8673, 0.9824], ["O", 0.725, 0.5406, 0.9509], ["O", 0.2652, 0.5329, 0.7672], ["O", 0.0299, 0.5807, 0.5749], ["O", 0.0422, 0.8168, 0.7603], ["Hf", 0.1724, 0.6773, 0.5504], ["O", 0.4742, 0.9578, 0.5832], ["O", 0.0306, 0.8179, 0.5458], ["Hf", 0.106, 0.1163, 0.9136], ["O", 0.9302, 0.8165, 0.9663], ["Hf", 0.1082, 0.6428, 0.7679], ["O", 0.2238, 0.7143, 0.4899], ["O", 0.763, 0.6103, 0.5926], ["O", 0.7616, 0.4544, 0.5149], ["O", 0.8443, 0.2395, 0.7993], ["O", 0.1097, 0.6332, 0.9798], ["Hf", 0.8454, 0.8339, 0.7772], ["Ge", 0.5826, 0.0136, 0.5422], ["Ge", 0.7711, 0.2388, 0.641], ["O", 0.067, 0.5104, 0.8824], ["O", 0.0511, 0.2868, 0.7325], ["O", 0.5387, 0.6678, 0.5803], ["O", 0.7285, 0.9547, 0.5426], ["O", 0.3375, 0.2493, 0.7315], ["O", 0.0162, 0.4413, 0.8061], ["O", 0.5353, 0.4654, 0.8924], ["O", 0.2418, 0.8331, 0.5871], ["Hf", 0.3698, 0.3793, 0.7882], ["O", 0.3185, 0.8579, 0.826], ["O", 0.8865, 0.3579, 0.4438], ["Hf", 0.0498, 0.4039, 0.6777], ["Hf", 0.6542, 0.5907, 0.53], ["Hf", 0.496, 0.8115, 0.8058], ["O", 0.5996, 0.938, 0.7199], ["O", 0.8753, 0.3723, 0.9831], ["O", 0.3725, 0.8999, 0.6678]]}, "structure_after_r2scan": {"lattice_angstrom": [[10.88, 0.0, 0.0], [0.0, 10.88, 0.0], [0.0, 0.0, 31.057]], "sites_fractional": [["Si", 0.9759, 0.9872, 0.4362], ["Si", 0.2748, 0.2861, 0.4361], ["Si", 0.9851, 0.4674, 0.4338], ["Si", 0.2666, 0.7656, 0.4413], ["Si", 0.476, 0.9719, 0.441], ["Si", 0.7697, 0.2683, 0.4373], ["Si", 0.4831, 0.4913, 0.4381], ["Si", 0.7717, 0.7683, 0.4423], ["Si", 0.1295, 0.3742, 0.3894], ["Si", 0.3763, 0.1249, 0.3989], ["Si", 0.1246, 0.8748, 0.3975], ["Si", 0.3717, 0.6279, 0.3951], ["Si", 0.6265, 0.3799, 0.3961], ["Si", 0.8682, 0.1238, 0.3929], ["Si", 0.6253, 0.8717, 0.3979], ["Si", 0.877, 0.6251, 0.3979], ["Si", 0.9995, 0.2459, 0.3493], ["Si", 0.2497, 0.002, 0.3525], ["Si", 0.0009, 0.7497, 0.352], ["Si", 0.2521, 0.5045, 0.3489], ["Si", 0.5015, 0.2498, 0.3524], ["Si", 0.7452, 0.9962, 0.3505], ["Si", 0.5008, 0.7495, 0.3513], ["Si", 0.7508, 0.5031, 0.3514], ["Si", 0.125, 0.125, 0.3065], ["Si", 0.375, 0.375, 0.3065], ["Si", 0.125, 0.625, 0.3065], ["Si", 0.375, 0.875, 0.3065], ["Si", 0.625, 0.125, 0.3065], ["Si", 0.875, 0.375, 0.3065], ["Si", 0.625, 0.625, 0.3065], ["Si", 0.875, 0.875, 0.3065], ["Si", 0.0, 0.0, 0.2627], ["Si", 0.25, 0.25, 0.2627], ["Si", 0.0, 0.5, 0.2627], ["Si", 0.25, 0.75, 0.2627], ["Si", 0.5, 0.0, 0.2627], ["Si", 0.75, 0.25, 0.2627], ["Si", 0.5, 0.5, 0.2627], ["Si", 0.75, 0.75, 0.2627], ["Si", 0.125, 0.375, 0.2189], ["Si", 0.375, 0.125, 0.2189], ["Si", 0.125, 0.875, 0.2189], ["Si", 0.375, 0.625, 0.2189], ["Si", 0.625, 0.375, 0.2189], ["Si", 0.875, 0.125, 0.2189], ["Si", 0.625, 0.875, 0.2189], ["Si", 0.875, 0.625, 0.2189], ["Si", 0.0, 0.25, 0.1752], ["Si", 0.25, 0.0, 0.1752], ["Si", 0.0, 0.75, 0.1752], ["Si", 0.25, 0.5, 0.1752], ["Si", 0.5, 0.25, 0.1752], ["Si", 0.75, 0.0, 0.1752], ["Si", 0.5, 0.75, 0.1752], ["Si", 0.75, 0.5, 0.1752], ["Si", 0.125, 0.125, 0.1314], ["Si", 0.375, 0.375, 0.1314], ["Si", 0.125, 0.625, 0.1314], ["Si", 0.375, 0.875, 0.1314], ["Si", 0.625, 0.125, 0.1314], ["Si", 0.875, 0.375, 0.1314], ["Si", 0.625, 0.625, 0.1314], ["Si", 0.875, 0.875, 0.1314], ["Si", 0.9996, 0.0001, 0.0857], ["Si", 0.2489, 0.2517, 0.0856], ["Si", 0.0012, 0.5005, 0.088], ["Si", 0.2521, 0.7498, 0.0869], ["Si", 0.4999, 0.9972, 0.0883], ["Si", 0.7495, 0.2502, 0.0882], ["Si", 0.499, 0.5001, 0.0852], ["Si", 0.7506, 0.7494, 0.0863], ["Si", 0.1266, 0.384, 0.0415], ["Si", 0.3748, 0.1182, 0.0438], ["Si", 0.128, 0.8745, 0.0421], ["Si", 0.3715, 0.6246, 0.0399], ["Si", 0.6325, 0.377, 0.0428], ["Si", 0.8686, 0.1252, 0.0425], ["Si", 0.6216, 0.8736, 0.0426], ["Si", 0.8757, 0.6215, 0.0434], ["Si", 0.9767, 0.2747, 0.0038], ["Si", 0.2774, 0.9723, 0.9978], ["Si", 0.0122, 0.7352, 0.001], ["Si", 0.222, 0.532, 0.9933], ["Si", 0.5184, 0.2311, 0.0051], ["Si", 0.7183, 0.022, 0.9992], ["Si", 0.4833, 0.766, 0.9975], ["Si", 0.7757, 0.4811, 0.9963], ["O", 0.0243, 0.2234, 0.864], ["Hf", 0.0237, 0.2118, 0.5929], ["O", 0.4733, 0.4555, 0.7316], ["O", 0.0341, 0.5539, 0.7213], ["O", 0.9614, 0.0345, 0.5795], ["O", 0.5184, 0.0128, 0.4895], ["Ge", 0.1325, 0.3887, 0.5109], ["Hf", 0.0846, 0.913, 0.6075], ["O", 0.0698, 0.085, 0.7916], ["O", 0.541, 0.7183, 0.9523], ["O", 0.2244, 0.4863, 0.5421], ["O", 0.5921, 0.4416, 0.5709], ["O", 0.3466, 0.301, 0.5764], ["O", 0.5303, 0.5533, 0.4828], ["Hf", 0.8862, 0.0986, 0.8407], ["O", 0.9571, 0.0294, 0.9019], ["Hf", 0.359, 0.5881, 0.7087], ["O", 0.1488, 0.709, 0.8272], ["O", 0.7444, 0.9696, 0.9501], ["O", 0.2354, 0.2634, 0.9], ["O", 0.5544, 0.1729, 0.5569], ["Ge", 0.2456, 0.8928, 0.7005], ["Hf", 0.9082, 0.9399, 0.5254], ["O", 0.1252, 0.9465, 0.6693], ["O", 0.7468, 0.9728, 0.8678], ["O", 0.251, 0.9893, 0.7467], ["O", 0.7898, 0.0231, 0.7756], ["O", 0.2297, 0.2702, 0.8019], ["O", 0.6655, 0.3546, 0.656], ["O", 0.1327, 0.3434, 0.6225], ["O", 0.444, 0.4342, 0.6457], ["O", 0.5393, 0.3387, 0.8064], ["O", 0.4678, 0.723, 0.7467], ["O", 0.0466, 0.2037, 0.9654], ["Hf", 0.4968, 0.3044, 0.6938], ["O", 0.4426, 0.1603, 0.6491], ["Ge", 0.9328, 0.3502, 0.7712], ["O", 0.8304, 0.4251, 0.7374], ["O", 0.7516, 0.2003, 0.8737], ["O", 0.9045, 0.6552, 0.7894], ["Hf", 0.8517, 0.5921, 0.7129], ["O", 0.233, 0.7359, 0.7168], ["Hf", 0.4223, 0.7815, 0.6114], ["O", 0.7172, 0.1003, 0.6458], ["O", 0.1841, 0.0998, 0.5973], ["O", 0.0027, 0.0422, 0.4848], ["O", 0.2244, 0.4971, 0.6721], ["O", 0.3826, 0.3837, 0.4497], ["Hf", 0.3887, 0.3673, 0.9137], ["O", 0.8749, 0.8787, 0.4563], ["O", 0.6855, 0.5951, 0.6838], ["O", 0.4702, 0.6652, 0.6624], ["O", 0.3714, 0.8694, 0.4518], ["O", 0.5242, 0.2329, 0.8926], ["Hf", 0.6412, 0.3433, 0.8578], ["O", 0.9643, 0.7806, 0.6277], ["O", 0.2367, 0.0113, 0.9479], ["Hf", 0.2865, 0.4483, 0.6072], ["Hf", 0.1846, 0.1705, 0.752], ["Hf", 0.6336, 0.0757, 0.9056], ["O", 0.8163, 0.7741, 0.7149], ["O", 0.3189, 0.4364, 0.849], ["Ge", 0.9174, 0.6382, 0.6078], ["O", 0.4395, 0.3031, 0.9698], ["O", 0.8157, 0.2589, 0.5839], ["Hf", 0.6927, 0.3121, 0.5394], ["Hf", 0.6243, 0.6302, 0.9051], ["O", 0.7683, 0.4814, 0.8578], ["Hf", 0.599, 0.5413, 0.6262], ["Hf", 0.902, 0.5961, 0.852], ["Hf", 0.6174, 0.7609, 0.708], ["O", 0.5314, 0.7195, 0.8563], ["O", 0.6002, 0.1805, 0.726], ["Ge", 0.6364, 0.0566, 0.7608], ["O", 0.1819, 0.995, 0.8688], ["Hf", 0.8702, 0.8694, 0.9081], ["O", 0.2818, 0.4856, 0.9482], ["Hf", 0.3665, 0.1365, 0.5913], ["Hf", 0.1427, 0.9211, 0.8091], ["Hf", 0.5653, 0.0125, 0.6595], ["Hf", 0.3267, 0.9035, 0.8939], ["Hf", 0.144, 0.3604, 0.8529], ["O", 0.3094, 0.6303, 0.5956], ["O", 0.921, 0.5309, 0.6535], ["O", 0.6756, 0.7876, 0.7777], ["O", 0.0567, 0.4996, 0.4792], ["O", 0.4894, 0.9724, 0.8977], ["O", 0.7317, 0.7268, 0.4908], ["O", 0.9335, 0.2608, 0.6536], ["O", 0.9514, 0.9087, 0.8293], ["O", 0.6021, 0.842, 0.6457], ["O", 0.6157, 0.1299, 0.9793], ["O", 0.0294, 0.3023, 0.5408], ["Ge", 0.1448, 0.6694, 0.8836], ["O", 0.9994, 0.734, 0.8905], ["O", 0.2685, 0.7332, 0.9084], ["O", 0.2043, 0.2676, 0.4827], ["O", 0.5383, 0.0056, 0.8003], ["O", 0.7169, 0.2202, 0.4836], ["O", 0.779, 0.7147, 0.8809], ["O", 0.3809, 0.8701, 0.9819], ["O", 0.7267, 0.5423, 0.9525], ["O", 0.2685, 0.5386, 0.7653], ["O", 0.0362, 0.5849, 0.576], ["O", 0.0499, 0.827, 0.7594], ["Hf", 0.1747, 0.6815, 0.5485], ["O", 0.4782, 0.9645, 0.5825], ["O", 0.0317, 0.8203, 0.5452], ["Hf", 0.1112, 0.1247, 0.9141], ["O", 0.9337, 0.8137, 0.9663], ["Hf", 0.1139, 0.6521, 0.7666], ["O", 0.2232, 0.7151, 0.4882], ["O", 0.7657, 0.6118, 0.5919], ["O", 0.7606, 0.4605, 0.5136], ["O", 0.8515, 0.2436, 0.7988], ["O", 0.1126, 0.6338, 0.9806], ["Hf", 0.8549, 0.8427, 0.7764], ["Ge", 0.5842, 0.0211, 0.54], ["Ge", 0.7755, 0.2473, 0.6397], ["O", 0.0757, 0.5211, 0.881], ["O", 0.0542, 0.2962, 0.7314], ["O", 0.5438, 0.6772, 0.5792], ["O", 0.7301, 0.9628, 0.5412], ["O", 0.3422, 0.2594, 0.7302], ["O", 0.0205, 0.4459, 0.806], ["O", 0.5389, 0.4696, 0.8933], ["O", 0.242, 0.8366, 0.5862], ["Hf", 0.3745, 0.3885, 0.7875], ["O", 0.3298, 0.8703, 0.8267], ["O", 0.8886, 0.3578, 0.4454], ["Hf", 0.0554, 0.4134, 0.6766], ["Hf", 0.6523, 0.5966, 0.5279], ["Hf", 0.504, 0.8169, 0.8056], ["O", 0.6042, 0.9496, 0.7179], ["O", 0.8772, 0.3736, 0.9837], ["O", 0.3768, 0.9052, 0.6662]]}, "definitions": "The barrier for holes is the channel's valence edge less the insulator's, and that for electrons is the insulator's conduction edge less the channel's. By our own rule, the glass's valence edge passes over one filled level for every 20 anions, which in oxides usually puts it 0.2 to 0.7 eV under the highest, and with nitrogen can put it further. Its conduction edge passes over up to as many empty levels that are spread over fewer than ten atoms.", "run_times": ["r²SCAN and HSE06 on the channel's crystal in our DFT code (8 atoms): 26 s on 16 vCPUs (Intel Xeon).", "melt, quench and vibrations of the glass with PET-MAD, 6 runs (105 atoms): 1,122 to 1,193 s each on 4 vCPUs (Intel Xeon).", "r²SCAN relaxation of the glass in our DFT code, 6 runs (105 atoms): 299 to 1,637 s each on 16 vCPUs (Intel Xeon).", "levels of the glass in our DFT code, once with HSE06 and twice with dielectric-dependent PBE0, 6 runs (105 atoms): 559 to 3,301 s each on 16 vCPUs (Intel Xeon).", "melt and quench of the insulator on the channel with PET-MAD, 10 runs (224 atoms): 444 to 1,572 s each on 16 vCPUs (AMD EPYC, Intel Xeon).", "r²SCAN relaxation of the stack in our DFT code, 10 runs (224 atoms): 157 to 998 s each on 16 vCPUs (AMD EPYC, Intel Xeon)."]}